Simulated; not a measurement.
{"formula": "Ag2HgSnTe3S", "space_group": "Cm", "property": "band gap under pressure", "method": {"name": "r²SCAN+rVV10, from cells of slightly less and more volume with the shape and atoms relaxed, at 0 K", "program": "dft", "known_error": "In our tests of r²SCAN on nine mostly stiff crystals without moments, the gap's dE/d ln V was on average 1.0 eV from the measured one and its dE/dP 7 meV per GPa, though a soft crystal's error per GPa can be many times that."}, "notes": ["The remaining notes are on the crystal's structure and ground state.", "The ground state's two gaps alone don't show whether spin–orbit coupling has inverted the bands.", "r²SCAN+rVV10 puts Cu's and Ag's filled d levels too high, so such a compound's gap is typically 0.6 to 1.1 eV too narrow, and can close."], "caution": "Some of these results are doubtful; see the notes after them.", "values": {"gap_slope_with_pressure_meV_per_GPa": null, "gap_slope_with_log_volume_eV": null, "least_direct_gap_slope_with_log_volume_eV": null, "hydrostatic_bulk_modulus_GPa": 39.8}, "structure": {"cell": {"a": 8.739, "b": 8.94, "c": 7.628, "beta": 124.69}, "sites": [["Ag", "4b", 0, 0.219, 0], ["Hg", "2a", 0.5279, 0, 0.4713], ["Sn", "2a", 0.0243, 0, 0.4622], ["Te", "2a", 0.6351, 0, 0.1879], ["Te", "4b", 0.1214, 0.2446, 0.7298], ["S", "2a", 0.1451, 0, 0.2423]], "relaxed_in": "r²SCAN+rVV10", "starting_structure": "a calculated one from the Open Quantum Materials Database"}, "ground_state": {"method": "r²SCAN+rVV10", "program": "dft", "energy_above_hull_meV_per_atom": 46, "band_gap_eV": 0.22, "band_gap_with_spin_orbit_eV": 0.12, "magnetic_order": "none"}, "notes_on_the_results": {"notes": ["With 1% less and more volume (steps of 0.01 in ln V), and the shape and atoms relaxed, the pressure changes by +0.40 and −0.40 GPa, which is a bulk modulus of 39.8 GPa. Each 1% of volume changes a by 0.33%, b by 0.29% and c by 0.32%, and the angles too.", "The r²SCAN+rVV10 gap changes by +57 meV when squeezed and by −50 meV when stretched. Those make no single slope. The squeezed side alone gives a dE/d ln V of −5.74 eV and the stretched side −4.95, and neither counts as a result.", "The least direct gap changes by +48 meV when squeezed and by −42 meV when stretched. Those make no single slope. The squeezed side alone gives a dE/d ln V of −4.79 eV and the stretched side −4.25, and neither counts as a result.", "Spin–orbit coupling may invert the bands, and these values, which leave it out, could then be far off."]}, "run_times": {"this_property": ["r²SCAN+rVV10 relaxation in a fixed cell, 9 runs (8 atoms, 144 k-points): from 12 s (1 step) to 42 s (7 steps) on 16 vCPUs (AMD EPYC), summing to 3.6 min.", "r²SCAN+rVV10 single point with band energies, 3 runs (8 atoms, 100 k-points): from 13 s to 16 s (both of those: bands at 149 k-points) on 16 vCPUs (AMD EPYC), summing to 45 s.", "Together these used 70 vCPU-minutes."]}}